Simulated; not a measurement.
{"formula": "BiAl2Se4", "space_group": "P4/nnc", "property": "effective masses", "method": {"name": "r²SCAN+rVV10 without spin–orbit coupling or phonons, as the bare bands' conductivity masses, averaged over each edge's carriers at 300 K", "program": "The DFT code and BoltzTraP2 26.3.1", "known_error": "Without spin–orbit coupling, masses in compounds of Tl, Pb, Bi, Po or At can be far off, and in our tests on two lead chalcogenides were about four times the measured ones or more."}, "notes": ["A carrier's mass is the harmonic mean over directions.", "The distance to the next band is the least at one k-point, among the states within 0.1 eV of the edge.", "Spin–orbit coupling on its heavy atoms can change the masses markedly.", "Coordinates of k are in the reciprocal axes of the conventional cell.", "The remaining notes are on the crystal's structure and ground state.", "Without spin–orbit coupling, the gap in r²SCAN+rVV10 of a compound of Pb, Bi or Po can be far wider than the real one, as it is in PbTe and Bi₂Te₃.", "With spin–orbit coupling a gap in r²SCAN+rVV10 is usually too narrow, so it needn't be nearer the real one than the gap without."], "caution": "The crystal's structure or ground state is in some doubt; see the notes after the results.", "structure": {"origin_choice": 2, "cell": {"a": 7.793, "c": 12.445}, "sites": [["Bi", "4e", 0.25, 0.25, 0.1235], ["Al", "4c", 0.25, 0.75, 0.75], ["Al", "4d", 0.25, 0.75, 0], ["Se", "16k", 0.0785, 0.5893, 0.1253]], "relaxed_in": "r²SCAN+rVV10", "starting_structure": "a calculated one from the Materials Project"}, "values": {"electron_mass_mₑ": 1.8, "electron_masses_by_direction_mₑ": {"in the ab plane": 1.7, "along c": 2.0}, "electron_density_of_states_mass_mₑ": 6.9, "effective_density_of_conduction_states_at_300_K_per_cm3": 4.5e+20, "conduction_bottom_at": "near k = (0.18, 0.18, 0)", "distance_to_the_next_conduction_band_eV": 0.0, "hole_mass_mₑ": 2.2, "hole_masses_by_direction_mₑ": {"in the ab plane": 2.7, "along c": 1.6}, "hole_density_of_states_mass_mₑ": 7.2, "effective_density_of_valence_states_at_300_K_per_cm3": 4.9e+20, "valence_top_at": "near k = (0.16, 0.01, 0.44)", "distance_to_the_next_valence_band_eV": 0.0}, "ground_state": {"method": "r²SCAN+rVV10", "program": "dft", "energy_above_hull_meV_per_atom": 0, "magnetic_order": "none"}, "notes_on_the_results": {"notes": ["The remaining notes are on the crystal's structure and ground state.", "The ground state's band edges weren't searched for again with spin–orbit coupling, so its gap with that may be too wide."]}, "run_times": {"this_property": ["r²SCAN+rVV10 single point with band energies, 6 runs (28 atoms, 18 k-points): from 17 s (bands at 16 k-points) to 94 s (bands at 320 k-points) on 16 vCPUs (AMD EPYC), summing to 6.5 min.", "r²SCAN+rVV10 single point with band energies (28 atoms, 18 k-points, bands at 2 k-points): 25 s on 4 vCPUs (AMD EPYC).", "BoltzTraP2, band interpolation and Boltzmann transport (28 atoms, 13 bands, 561 irreducible k-points): 12 s on 4 vCPUs (Intel Xeon).", "Together these used 1.8 vCPU-hours."]}}